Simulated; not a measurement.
{"formula": "Cd3BeTe4", "space_group": "P-43m", "property": "doping limits", "method": {"name": "r²SCAN+rVV10 supercells of the charged native defects, at one k-point, corrected for their size, and set against HSE06's band edges", "program": "VASP 6.6.1, with our DFT code for the band edges and the permittivity, and pydefect 0.10.1 for the correction", "known_error": "Where two crystals' limits differed by 0.75 eV or more, the one with the lower value had reached the higher measured carrier density in 26 of 26 p-type pairs, mostly against three oxides, and 36 of 47 n-type ones, and in wide gaps the limits can be too hopeful by 0.7 eV or more."}, "notes": ["The limits are from vacancies of Cd, Be and Te; interstitial Cd, Be and Te; the antisites Te on Cd, Te on Be, Cd on Te and Be on Te. Net charges are in brackets, with any spin. With its electrons paired, each is taken at its usual charges, or, if it has none, at growing charges of both signs, up to one that is too great for it, and beyond 4 only as far as its ions' full charges lead. Unpaired electrons are tried where one of those states has a level for them. A listed state needn't be the defect's stable one anywhere in the gap, and at a high charge may include carriers that the host traps beside it. The supercell has 48 atoms, and its images lie 10.9 Å apart. There, at one mean-value k-point, away from Γ, VASP relaxed 53 defect structures with PBEsol, and then, with r²SCAN+rVV10, each defect's best at each charge that it held. A relaxation stops, often at its first step in the second functional, once it is predicted to gain under 4 meV more in the first or 8 meV in the second, and that gain is counted. One that runs out of steps may have up to 50 meV left. The size correction (after Kumagai and Oba) uses a static permittivity of 10.2.", "A limit is the Fermi level at which the first of these native defects costs nothing, and says nothing of whether a dopant dissolves or is shallow.", "The remaining notes are on the crystal's structure and ground state.", "The gap in r²SCAN+rVV10 is typically 20 to 30% too narrow, by our tests.", "With spin–orbit coupling a gap in r²SCAN+rVV10 is usually too narrow, so it needn't be nearer the real one than the gap without."], "caution": "Some of these results are doubtful; see the notes after them.", "structure": {"cell": {"a": 6.294}, "sites": [["Cd", "3c", 0, 0.5, 0.5], ["Be", "1a", 0, 0, 0], ["Te", "4e", 0.2278, 0.2278, 0.2278]], "relaxed_in": "r²SCAN+rVV10", "starting_structure": "a calculated one, made by putting other elements into a structure from the Materials Project or the Crystallography Open Database and relaxing it with the learned potential PET-OMat"}, "values": {"host_band_gap_eV": 2.1, "p_type_limit_above_valence_band_eV": -0.4, "n_type_limit_below_conduction_band_eV": 0.37, "growth_for_these_limits": "the best for each doping"}, "ground_state": {"method": "r²SCAN+rVV10", "program": "our DFT code", "energy_above_hull_meV_per_atom": 30, "magnetic_order": "none"}, "notes_on_the_results": {"notes": ["Aligned by the mean electrostatic potential, HSE06's valence-band top lies 0.22 eV below r²SCAN+rVV10's, and its conduction-band bottom 0.16 eV above r²SCAN+rVV10's, whose gap is 1.71 eV with the supercell's settings. These values leave out spin–orbit coupling, which narrows the ground state's gap by 0.26 eV. The chemical potentials are bounded by the crystal's competing phases, calculated in our DFT code with r²SCAN+rVV10 at 0 K. Any lower form of its own formula is ignored. These energies put the crystal 30 meV per atom above its competing phases of other formulas, which is within the functional's error, so it is taken as level with them, which narrows the chemical potentials' range or fixes them.", "p-type limit: −0.40 eV, counted from the valence-band top into the gap, and so inside the band. Only with the Fermi level there would interstitial Cd (2+) and Te on Cd (2+) cost nothing. This is with chemical potentials, counted from the elements at 0 K, of −0.99 eV for Cd, −0.88 eV for Be and −0.05 eV for Te, in equilibrium with solid BeTe from the Materials Project and solid CdTe from the Materials Project.", "In that growth, with the Fermi level at the valence-band top, the formation energies, in the order in which the donors would pin it, are 0.79 eV for interstitial Cd (2+), 0.79 eV for Te on Cd (2+), 0.84 eV for interstitial Be (2+), 0.89 eV for Te on Be (2+), 1.29 eV for the Te vacancy (2+), 3.39 eV for Be on Te (4+), 3.51 eV for Cd on Te (4+), 2.96 eV for Cd on Te (3+, spin 1/2), 0.99 eV for Te on Be (+, spin 1/2), 1.09 eV for Te on Cd (+, spin 1/2), 2.33 eV for Cd on Te (2+), 3.90 eV for Be on Te (3+, spin 1/2), 3.17 eV for Be on Te (2+), 2.37 eV for interstitial Cd (+, spin 1/2), 2.50 eV for interstitial Be (+, spin 1/2), 3.11 eV for Cd on Te (+, spin 1/2) and 4.15 eV for Be on Te (+, spin 1/2). Where a defect costs more at a greater charge, by these energies it never takes that charge with the Fermi level in the gap. Interstitial Cd (2+) has 4 Te at 2.80 Å, 2 Be at 3.22 Å and 4 Cd at 3.25 Å.", "n-type limit: 0.37 eV, counted from the conduction-band bottom into the gap. With the Fermi level there, the Be vacancy (2−) costs nothing. This is with chemical potentials, counted from the elements at 0 K, of −0.11 eV for Cd, 0.00 eV for Be and −0.92 eV for Te, in equilibrium with elemental Be, solid BeTe from the Materials Project and solid CdTe from the Materials Project.", "In that growth, with the Fermi level at the conduction-band bottom, the formation energies, in the order in which the acceptors would pin it, are −0.75 eV for the Be vacancy (2−), −0.47 eV for the Cd vacancy (2−), 0.79 eV for the Te vacancy (2−), 1.57 eV for the Te vacancy (3−, spin 1/2), 1.57 eV for interstitial Te (2−), 1.58 eV for Cd on Te (2−), 0.80 eV for the Be vacancy (−, spin 1/2), 2.67 eV for Cd on Te (3−, spin 1/2), 3.62 eV for Cd on Te (4−), 3.67 eV for Be on Te (4−), 2.78 eV for interstitial Te (3−, spin 1/2), 2.78 eV for Be on Te (3−, spin 1/2), 1.12 eV for the Cd vacancy (−, spin 1/2), 2.26 eV for Be on Te (2−), 1.37 eV for the Te vacancy (−, spin 1/2), 1.78 eV for Cd on Te (−, spin 1/2), 2.47 eV for interstitial Te (−, spin 1/2) and 2.76 eV for Be on Te (−, spin 1/2). Where a defect costs more at a greater charge, by these energies it never takes that charge with the Fermi level in the gap. Around the Be vacancy (2−), its 4 nearest Te (at first 2.48 Å away) move by under 0.05 Å on average.", "Te on Cd (4+), Te on Cd (3+), Te on Be (4+) and Te on Be (3+) are left out, since each doesn't hold that charge here, and takes electrons from the valence band or from distant atoms. Whether a defect holds a charge was tested only in PBEsol or r²SCAN, so a state that is left out might be held with the Fermi level between r²SCAN's band edge and HSE06's. The p-type limit lies beyond r²SCAN's own band edge, so such a state could pin the Fermi level sooner. A hole or an electron in a wide orbital that is made of a band's own states is taken to move with that band's edge from r²SCAN to HSE06. The formation energies above include that change, which is 0.22 eV for the Cd vacancy (−, spin 1/2), 0.16 eV for interstitial Te (3−, spin 1/2) and 0.16 eV for Cd on Te (3−, spin 1/2)."]}, "run_times": {"this_property": ["Our DFT code, r²SCAN single point, 2 runs (8 atoms): 6 s (54 k-points) and 12 s (256 k-points) on 4 vCPUs (AMD EPYC).", "Our DFT code, r²SCAN single point with band energies, 2 runs (8 atoms, 54 k-points): 6 s (bands at 8 k-points) and 7 s (bands at 19 k-points) on 4 vCPUs (AMD EPYC).", "Our DFT code, HSE06 single point with band energies (8 atoms, 54 k-points, bands at 2 k-points): 37 s on 16 vCPUs (AMD EPYC).", "Our DFT code, r²SCAN single point with band energies (8 atoms, 5×5×5 k-mesh, bands at 4 k-points): 9 s on 4 vCPUs (AMD EPYC).", "Our DFT code, r²SCAN DFPT Γ-point phonons, permittivity and Born charges with their ground state (8 atoms, 54 k-points, 6×6×6 k-mesh for the density and further k-points of its own for the field's response): 1.8 min on 4 vCPUs (AMD EPYC).", "pydefect, finite-size charge corrections, 88 runs: 2 to 4 s each on 4 vCPUs (AMD EPYC), summing to 4.2 min.", "Its runs, timed or not, include those on the perfect crystal, and any on an element, but not those behind its hull of competing phases."]}}